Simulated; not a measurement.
{"formula": "CuCoTe6", "space_group": "R-3", "property": "band gap", "method": {"name": "HSE06, without phonons or spin–orbit coupling", "program": "dft", "known_error": "In our tests HSE06 closed several narrow gaps, of up to 0.3 eV, and an optical one of 0.75 eV. A zero can also be false where the real crystal has a lower symmetry."}, "notes": ["The calculation keeps the crystal's symmetry, so it could miss a gap that needs orbitals or charges to order, or atoms to pair."], "structure": {"cell": {"a": 6.636, "c": 15.573}, "sites": [["Cu", "3a", 0, 0, 0], ["Co", "3b", 0, 0, 0.5], ["Te", "18f", 0.0086, 0.3665, 0.918]], "relaxed_in": "r²SCAN", "starting_structure": "a calculated one from the Alexandria database"}, "values": {"band_gap_eV": 0.0, "band_gap_with_spin_orbit_eV": null}, "ground_state": {"method": "r²SCAN", "program": "dft", "energy_above_hull_meV_per_atom": 142, "band_gap_eV": 0.0, "band_gap_with_spin_orbit_eV": 0.0, "magnetic_order": "none"}, "notes_on_the_results": {"notes": ["HSE06 with spin–orbit coupling wasn't run, since so plain a metal would have no gap with it either."]}, "run_times": {"this_property": ["HSE06 single point with band energies (8 atoms, 80 k-points, bands at 8 k-points): 34 s on 16 vCPUs (Intel Xeon).", "HSE06 single point (8 atoms, 80 k-points): 14 s on 16 vCPUs (AMD EPYC).", "Together these used 13 vCPU-minutes."]}}